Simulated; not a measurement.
{"material": "amorphous SiO₂/largely crystalline HfO₂ with an oxide layer of 75% Al and 25% Po", "family": "dipole layers between amorphous silica and largely crystalline hafnia", "design": {"dopant": "Po", "codopant": "Al", "share": 75}, "added_cations_1e14_per_cm2": {"Al": 5.44, "Po": 1.81}, "method": "Learned potentials made this structure. NEP89 quenched the two films, and PET-MAD relaxed them, and then, with every mass set to 25 u, melted the middle of the stack at 5000 K, held it at 3200 K for 4.5 ps, cooled it to 1400 K in 9 ps and then to 100 K, and relaxed it. r²SCAN at 500 eV (PAW, Γ point, dipole correction) then relaxed it for up to 12 steps, towards 0.12 eV/Å. Atoms tagged 0 stayed where the potentials put them, and those tagged 2 moved as one body. The undoped stacks' and crystalline oxides' values were calculated beforehand in the DFT code, with the same PAW files. A threshold shift is the vacuum step of a blank, which is the same stack with a layer of HfO₂, less this stack's.", "check_against_measurements": "This method missed its check: for six elements, differences between mean shifts were 0.32 V off, where 0.25 was allowed and predicting no change gives 0.44. That supports a large change's direction, and not its size. The other quantities are unchecked. Measured with Al alone, in other stacks: +40 mV for each 10¹⁴/cm² (Suarez-Segovia et al., IEEE Electron Device Letters), and +0.12 V for 0.56 nm of its oxide (Zheng et al., IEEE Transactions on Electron Devices, 2022). No measured shift was compared for Po.", "limits": "There is no silicon channel, gate metal or fixed charge, and the layer was put at the interface by hand. The potentials have no explicit long-range electrostatics. PET-MAD's energies favour large dipoles more than r²SCAN's do, so it probably exaggerates differences between layers. The slab's free faces can set its gap. The melt's height is fixed by an assumed volume for each oxide, which the added thickness mostly repeats.", "note": "This is one small glass. Its step scatters from glass to glass by 0.6 to 1.2 V, depending on the layer, so only the mean of many is a prediction. A state's shares are as the DFT code divides it among the atoms, and another division would give other shares.", "zero_of_the_shifts": "The blank only adds HfO₂ to HfO₂, which should shift nothing, yet its vacuum step lies 0.26 ± 0.05 V from that of the stack with no layer, for an unknown cause. So the zero of these shifts is unsure by about that much, and those from the blank were mostly more negative than the measured ones.", "threshold_shift_of_all_cells_V": {"mean": -0.368, "standard_error": 0.079, "cells": 126, "mean_from_the_stack_with_no_layer": -0.106}, "r2SCAN": {"vacuum_step_hafnia_less_silica_eV": -1.706, "slab_gap_eV": 3.179, "highest_filled_state_shares": {"Si": 0.01, "O": 0.94, "Hf": 0.03, "Al": 0.02, "Po": 0.0}, "lowest_empty_state_shares": {"Si": 0.02, "O": 0.45, "Hf": 0.01, "Al": 0.02, "Po": 0.51}, "threshold_shift_V": -0.226, "largest_force_left_eV_per_angstrom": 0.261, "dopants": {"Al": {"effective_coordination_number": 4.4, "oxygen_bond_angstrom": 1.83, "share_of_its_oxygens_on_Si": 0.16, "share_of_its_oxygens_on_Hf": 0.88}, "Po": {"effective_coordination_number": 2.98, "oxygen_bond_angstrom": 1.988, "share_of_its_oxygens_on_Si": 0.67, "share_of_its_oxygens_on_Hf": 0.0}}, "Si_O_Si_bridges": 41, "oxygens_on_one_Si": 14, "O_O_bonds": 0}, "structure_from_the_learned_potentials": {"cell_angstrom": [10.5, 10.5, 29.0], "elements": "Si O O O O Si Si O O O Si O Si O O Si Si O Si Si O O O O O O O Si O O Si O O O O O O O Si O Si Si O O Si O Si O O O O Si O O O O Si O O O Si O O Si O O Si O O Si Si Si O Hf Hf O O O O O O O O Hf O Hf O O O O O Hf O Hf O Hf O O O O O Hf Hf O O Hf Hf O O O O O Hf Hf O O O O Hf Hf O O O O Hf Hf O O O O Hf Hf O O Hf Hf O Hf Hf O O O Hf O Al O Po O Al O Po Al O O Al O O O O O Al Al O O O", "tags": "000001011011011100101010101100101100001101100101011011011110000110100100221222121111112221212121122121112212111222111122122112111222222112212211111111111111111111111", "positions_angstrom": [[2.89, 8.423, 5.908], [7.888, 6.806, 6.256], [8.286, 2.009, 7.235], [9.665, 8.575, 5.76], [4.387, 8.602, 5.333], [7.071, 9.374, 16.278], [6.776, 9.222, 8.79], [4.412, 3.349, 10.051], [9.866, 9.376, 12.715], [8.072, 8.752, 7.926], [0.558, 8.848, 13.705], [8.315, 5.587, 10.978], [1.938, 3.24, 6.975], [6.978, 10.331, 9.903], [0.012, 7.625, 14.573], [9.267, 4.912, 9.846], [1.843, 8.073, 8.449], [3.144, 2.26, 6.496], [9.169, 0.344, 12.645], [1.388, 6.0, 6.45], [6.626, 2.153, 10.595], [4.971, 0.527, 5.743], [6.318, 7.573, 12.418], [1.742, 9.541, 5.551], [0.334, 5.183, 10.095], [8.966, 5.626, 8.445], [1.819, 6.062, 16.867], [9.902, 6.222, 14.993], [0.643, 9.047, 7.908], [0.4, 2.81, 6.671], [10.113, 2.054, 10.154], [2.182, 4.626, 6.212], [4.376, 3.752, 12.596], [8.528, 5.995, 14.085], [7.006, 9.18, 5.498], [5.868, 2.868, 6.187], [1.496, 6.551, 7.981], [10.315, 5.756, 6.152], [2.529, 8.845, 11.447], [6.166, 7.942, 9.709], [8.16, 8.385, 6.331], [6.506, 0.657, 11.259], [9.565, 1.127, 13.976], [10.125, 0.452, 6.28], [8.85, 5.644, 6.821], [1.002, 2.713, 10.648], [0.329, 9.528, 6.37], [2.001, 8.268, 10.024], [4.987, 1.571, 8.247], [9.097, 3.293, 9.807], [1.767, 8.231, 12.752], [9.874, 1.693, 7.252], [9.629, 1.025, 11.249], [6.485, 8.096, 15.376], [2.157, 7.042, 5.473], [5.008, 0.587, 11.779], [5.435, 7.394, 11.02], [2.644, 4.884, 10.879], [2.428, 10.426, 11.633], [5.635, 9.435, 7.663], [4.702, 1.822, 6.654], [6.578, 3.609, 8.549], [3.113, 8.473, 7.525], [4.174, 4.492, 11.162], [2.009, 1.539, 16.708], [1.97, 3.516, 8.56], [1.529, 4.103, 10.008], [10.328, 1.296, 8.737], [8.047, 4.34, 6.357], [5.651, 2.591, 9.368], [7.188, 3.207, 7.079], [5.518, 9.542, 6.049], [3.588, 2.036, 21.84], [0.087, 0.566, 23.233], [8.816, 7.53, 17.993], [7.083, 2.036, 21.844], [5.332, 4.523, 23.609], [5.338, 6.964, 23.66], [9.434, 3.611, 12.716], [5.339, 9.773, 23.606], [0.386, 2.825, 15.365], [5.486, 8.4, 20.113], [9.132, 5.934, 19.296], [6.656, 10.119, 19.614], [4.969, 0.487, 19.62], [2.229, 7.356, 18.329], [0.084, 4.564, 21.652], [0.082, 7.287, 21.847], [0.092, 9.815, 21.648], [8.874, 8.796, 19.788], [1.84, 9.77, 23.603], [1.652, 4.183, 16.354], [3.584, 4.564, 21.654], [0.168, 4.736, 19.627], [0.085, 2.038, 21.846], [3.533, 4.577, 19.494], [1.915, 8.658, 20.057], [3.585, 7.285, 21.85], [8.833, 4.523, 23.608], [3.334, 3.673, 15.29], [7.089, 7.283, 21.841], [0.061, 0.916, 15.786], [7.196, 4.767, 19.361], [1.771, 3.237, 20.062], [1.839, 1.712, 23.656], [3.588, 0.566, 23.231], [3.266, 1.476, 12.601], [8.831, 6.968, 23.667], [4.128, 6.262, 18.588], [5.4, 3.923, 19.897], [8.878, 3.5, 20.005], [3.591, 9.81, 21.649], [7.086, 5.817, 23.236], [8.834, 3.153, 22.135], [0.28, 3.512, 17.983], [3.742, 1.024, 14.384], [2.889, 3.533, 17.937], [2.104, 0.555, 19.41], [7.084, 0.568, 23.235], [8.835, 8.403, 22.132], [8.684, 1.699, 16.425], [1.833, 4.52, 23.608], [8.839, 9.776, 23.6], [1.029, 9.969, 14.767], [6.686, 2.244, 16.094], [1.834, 8.401, 22.132], [0.335, 8.269, 18.106], [8.044, 0.939, 19.286], [5.113, 5.797, 10.938], [5.333, 1.716, 23.662], [5.334, 3.156, 22.134], [5.338, 8.401, 22.133], [1.829, 6.962, 23.662], [7.086, 9.813, 21.651], [0.08, 5.816, 23.238], [9.001, 2.272, 18.291], [4.716, 6.054, 14.309], [1.836, 3.154, 22.132], [3.582, 5.815, 23.239], [0.51, 5.068, 14.6], [8.833, 1.716, 23.662], [7.086, 4.561, 21.653], [0.267, 9.785, 19.459], [6.656, 0.25, 15.613], [5.3, 7.649, 18.533], [6.229, 3.565, 14.664], [7.78, 4.695, 12.769], [9.408, 6.258, 16.529], [0.372, 3.415, 13.714], [0.018, 0.846, 18.111], [5.028, 7.982, 13.988], [4.651, 4.29, 14.287], [1.778, 2.677, 13.041], [8.626, 9.08, 16.594], [1.784, 2.058, 18.481], [7.54, 0.29, 12.449], [7.367, 3.516, 17.782], [4.963, 1.968, 16.841], [1.8, 5.888, 19.678], [6.415, 9.046, 17.793], [3.499, 9.975, 19.698], [3.535, 1.894, 15.881], [4.068, 8.192, 11.499], [6.827, 6.562, 18.446], [3.726, 8.736, 18.246]]}, "structure_after_r2SCAN": {"cell_angstrom": [10.5, 10.5, 29.0], "elements": "Si O O O O Si Si O O O Si O Si O O Si Si O Si Si O O O O O O O Si O O Si O O O O O O O Si O Si Si O O Si O Si O O O O Si O O O O Si O O O Si O O Si O O Si O O Si Si Si O Hf Hf O O O O O O O O Hf O Hf O O O O O Hf O Hf O Hf O O O O O Hf Hf O O Hf Hf O O O O O Hf Hf O O O O Hf Hf O O O O Hf Hf O O O O Hf Hf O O Hf Hf O Hf Hf O O O Hf O Al O Po O Al O Po Al O O Al O O O O O Al Al O O O", "tags": "000001011011011100101010101100101100001101100101011011011110000110100100221222121111112221212121122121112212111222111122122112111222222112212211111111111111111111111", "positions_angstrom": [[2.89, 8.423, 5.908], [7.888, 6.806, 6.256], [8.286, 2.009, 7.235], [9.665, 8.575, 5.76], [4.387, 8.602, 5.333], [7.249, 9.052, 16.253], [6.776, 9.222, 8.79], [4.42, 3.307, 10.045], [9.816, 9.242, 12.748], [8.072, 8.752, 7.926], [0.48, 8.526, 13.641], [8.397, 5.519, 11.042], [1.938, 3.24, 6.975], [7.077, 10.317, 9.9], [-0.11, 7.178, 14.248], [9.304, 4.906, 9.842], [1.843, 8.073, 8.449], [3.144, 2.26, 6.496], [9.324, 0.281, 12.589], [1.388, 6.0, 6.45], [6.644, 2.139, 10.592], [4.971, 0.527, 5.743], [6.355, 7.486, 12.431], [1.742, 9.541, 5.551], [0.374, 5.18, 10.077], [8.966, 5.626, 8.445], [2.067, 5.858, 16.684], [9.876, 5.82, 14.907], [0.643, 9.047, 7.908], [0.4, 2.81, 6.671], [10.16, 2.037, 10.155], [2.182, 4.626, 6.212], [4.47, 3.647, 12.578], [8.426, 5.513, 14.174], [7.006, 9.18, 5.498], [5.868, 2.868, 6.187], [1.496, 6.551, 7.981], [10.315, 5.756, 6.152], [2.554, 8.697, 11.455], [6.159, 7.952, 9.731], [8.16, 8.385, 6.331], [6.617, 0.637, 11.253], [9.953, 1.092, 13.837], [10.125, 0.452, 6.28], [8.85, 5.644, 6.821], [1.032, 2.709, 10.658], [0.329, 9.528, 6.37], [2.014, 8.21, 10.017], [4.987, 1.571, 8.247], [9.126, 3.275, 9.836], [1.729, 8.049, 12.686], [9.874, 1.693, 7.252], [9.796, 0.858, 11.16], [6.646, 7.807, 15.326], [2.157, 7.042, 5.473], [5.138, 0.458, 11.778], [5.466, 7.326, 11.03], [2.684, 4.846, 10.912], [2.504, 10.275, 11.659], [5.635, 9.435, 7.663], [4.702, 1.822, 6.654], [6.578, 3.609, 8.549], [3.113, 8.473, 7.525], [4.21, 4.432, 11.179], [2.273, 0.989, 16.765], [1.97, 3.516, 8.56], [1.562, 4.095, 10.02], [10.328, 1.296, 8.737], [8.047, 4.34, 6.357], [5.664, 2.576, 9.362], [7.188, 3.207, 7.079], [5.518, 9.542, 6.049], [3.79, 1.654, 21.791], [0.289, 0.184, 23.184], [8.995, 7.198, 17.963], [7.285, 1.654, 21.795], [5.534, 4.141, 23.56], [5.54, 6.582, 23.611], [9.484, 3.34, 12.656], [5.541, 9.391, 23.557], [0.782, 2.405, 15.389], [5.681, 8.025, 20.065], [9.321, 5.575, 19.24], [6.838, 9.757, 19.578], [5.156, 0.125, 19.606], [2.427, 7.022, 18.244], [0.286, 4.182, 21.603], [0.284, 6.905, 21.798], [0.295, 9.433, 21.599], [9.074, 8.436, 19.768], [2.042, 9.388, 23.554], [1.803, 3.96, 16.273], [3.787, 4.182, 21.605], [0.347, 4.372, 19.586], [0.287, 1.656, 21.797], [3.717, 4.206, 19.421], [2.116, 8.288, 20.008], [3.788, 6.903, 21.801], [9.035, 4.141, 23.559], [3.495, 3.362, 15.276], [7.292, 6.901, 21.792], [0.327, 0.564, 15.861], [7.386, 4.414, 19.313], [1.961, 2.868, 19.998], [2.042, 1.33, 23.607], [3.79, 0.184, 23.182], [3.378, 1.274, 12.608], [9.034, 6.586, 23.618], [4.309, 5.904, 18.536], [5.591, 3.579, 19.824], [9.066, 3.127, 19.949], [3.794, 9.428, 21.6], [7.288, 5.435, 23.188], [9.036, 2.771, 22.086], [0.449, 3.215, 17.91], [3.848, 0.723, 14.375], [3.041, 3.183, 17.846], [2.282, 0.194, 19.421], [7.287, 0.186, 23.186], [9.037, 8.021, 22.083], [8.929, 1.399, 16.326], [2.035, 4.138, 23.559], [9.042, 9.394, 23.551], [0.959, 9.502, 14.834], [6.873, 1.948, 16.029], [2.037, 8.019, 22.083], [0.517, 7.933, 18.075], [8.204, 0.575, 19.159], [5.179, 5.717, 10.935], [5.535, 1.334, 23.613], [5.537, 2.773, 22.086], [5.541, 8.019, 22.084], [2.031, 6.58, 23.613], [7.288, 9.431, 21.602], [0.283, 5.434, 23.189], [9.176, 1.939, 18.224], [4.87, 5.805, 14.338], [2.038, 2.772, 22.083], [3.785, 5.433, 23.19], [0.453, 4.619, 14.629], [9.036, 1.334, 23.613], [7.289, 4.179, 21.604], [0.467, 9.424, 19.438], [6.848, -0.061, 15.603], [5.485, 7.289, 18.485], [6.347, 3.233, 14.591], [7.841, 4.376, 12.663], [9.546, 5.973, 16.479], [0.348, 2.837, 13.715], [0.211, 0.528, 18.109], [5.143, 7.723, 14.034], [4.79, 4.036, 14.289], [1.88, 2.424, 12.998], [8.801, 8.76, 16.579], [1.991, 1.68, 18.45], [7.691, 0.41, 12.456], [7.556, 3.18, 17.713], [5.168, 1.688, 16.796], [1.974, 5.517, 19.55], [6.587, 8.696, 17.755], [3.687, 9.61, 19.667], [3.701, 1.58, 15.888], [4.073, 8.041, 11.538], [7.005, 6.204, 18.413], [3.924, 8.392, 18.199]]}, "run_times": ["melt and quench of 2 cells with the learned potential PET-MAD, 64 runs (165 atoms): 3,810 to 7,407 s each on 4 vCPUs (AMD EPYC).", "r²SCAN relaxation, 127 runs (165 atoms): 298 to 1,766 s each on 16 vCPUs (AMD EPYC, Intel Xeon).", "HSE06 single point, 4 runs (165 atoms): 636 to 881 s each on 16 vCPUs (AMD EPYC, Intel Xeon)."]}